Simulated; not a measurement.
{"formula": "AlTa7N8", "space_group": "Fm-3m", "property": "orbital make-up of the electronic states", "method": {"name": "r²SCAN, with Löwdin's projections of the states", "program": "our DFT code", "known_error": "In our tests on 61 crystals, our DFT code and VASP agreed within 0.05 eV on a centre and 1 point on a share nine times in ten, but another choice of orbitals often changes a share by 10 to 60% of itself, and typically moves a centre by 0.1 eV, or by 0.3 for an early metal's d and 0.7 for a metal's p."}, "notes": ["Our DFT code projects the states on free atoms' orbitals, made orthogonal by Löwdin's method, and our own script averages over energy, so counts and shares are approximate.", "A shell's centre is the mean energy of the middle 80% of its filled states, over all its element's atoms, and its marks are the means around their 10% and 90% points. Its count includes its share of the bonds, so a formally empty shell has one too.", "What a shell has below the lowest energy that is counted, as in the 2s bands of N, O and F, is left out, so its count can be short.", "Energies are from the Fermi level, and states are counted down to −12 eV. A shell may have gaps between its marks, so its centre is a mean and needn't be a level. Weight in a distant band can pull a mark far out, and the centre too.", "Densities of states are of both spins, and are converged to about 5%, except beside narrow peaks and in dips. Those at the Fermi level are averaged over about 0.1 eV, so beside a steep edge they take in its tail.", "The rest of the states lies in shells that aren't named, such as most elements' outer s, or in no orbital, as between the atoms. Most metals' empty p shells aren't projected on, so their neighbours' counts and shares take in part of that weight.", "These states are calculated without spin–orbit coupling, which would split Ta 5d."], "structure": {"cell": {"a": 8.722}, "sites": [["Al", "4a", 0, 0, 0], ["Ta", "4b", 0.5, 0.5, 0.5], ["Ta", "24d", 0, 0.25, 0.25], ["N", "8c", 0.25, 0.25, 0.25], ["N", "24e", 0.2285, 0, 0]], "relaxed_in": "r²SCAN", "starting_structure": "an ordered model of a disordered alloy, made by putting other elements into a structure from the Materials Project or the Crystallography Open Database and relaxing it with the learned potential PET-OMat"}, "values": {"filled_shells": {"Al 3p": {"electrons_per_atom": 0.6, "centre_eV": -8.01, "lower_mark_eV": -9.0, "upper_mark_eV": -5.3}, "Ta 5d": {"electrons_per_atom": 3.4, "centre_eV": -4.68, "lower_mark_eV": -8.7, "upper_mark_eV": -0.6}, "N 2p": {"electrons_per_atom": 4.2, "centre_eV": -6.69, "lower_mark_eV": -9.0, "upper_mark_eV": -3.7}}, "states_at_the_fermi_level_per_eV_per_atom": 0.42, "mean_states_per_eV_per_atom_in_ranges_from_the_fermi_level": {"−1.5 to 0 eV": 0.31, "−0.3 to 0 eV": 0.33, "0 to 0.3 eV": 0.4, "0 to 1.5 eV": 0.4}, "shares_at_the_fermi_level_percent": {"Ta 5d": 72, "N 2p": 18, "the rest": 10}, "states_at_the_fermi_level_per_eV_per_atom_of_its_element": {"Al 3p": 0.023, "Ta 5d": 0.68, "N 2p": 0.15}}, "ground_state": {"method": "r²SCAN", "program": "our DFT code", "energy_above_hull_meV_per_atom": 373, "magnetic_order": "none"}, "notes_on_the_results": {"notes": ["Within 1.5 eV of the Fermi level the density of states, per eV and atom and averaged over about 0.1 eV, is highest (0.50) at the upper end of that range. Within 1.5 eV of the Fermi level it is lowest (0.23) at −1.35 eV."]}, "run_times": {"this_property": ["Our DFT code, r²SCAN single point with density of states (16 atoms, 7×7×7 k-mesh, 13×13×13 k-mesh for the density of states): 11 s on 16 vCPUs (AMD EPYC)."]}}